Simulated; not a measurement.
{"formula": "Hf3NbMn8", "space_group": "P3m1", "property": "orbital make-up of the electronic states", "method": {"name": "r²SCAN, with Löwdin's projections of the states", "program": "our DFT code", "known_error": "In our tests on 61 crystals, our DFT code and VASP agreed within 0.05 eV on a centre and 1 point on a share nine times in ten, but another choice of orbitals often changes a share by 10 to 60% of itself, and typically moves a centre by 0.1 eV, or by 0.3 for an early metal's d and 0.7 for a metal's p."}, "notes": ["Our DFT code projects the states on free atoms' orbitals, made orthogonal by Löwdin's method, and our own script averages over energy, so counts and shares are approximate.", "A shell's centre is the mean energy of the middle 80% of its filled states, over all its element's atoms, and its marks are the means around their 10% and 90% points. Its count includes its share of the bonds, so a formally empty shell has one too.", "Energies are from the Fermi level, and states are counted down to −12 eV, or −17 for Hf 5d and Nb 4d. A shell may have gaps between its marks, so its centre is a mean and needn't be a level. Weight in a distant band can pull a mark far out, and the centre too.", "Densities of states are of both spins, and are converged to about 5%, except beside narrow peaks and in dips. Those at the Fermi level are averaged over about 0.1 eV, so beside a steep edge they take in its tail.", "The rest of the states lies in shells that aren't named, such as most elements' outer s, or in no orbital, as between the atoms. Most metals' empty p shells aren't projected on, so their neighbours' counts and shares take in part of that weight.", "These states are calculated without spin–orbit coupling, which would split Hf 5d.", "The remaining notes are on the crystal's structure and ground state.", "A non-collinear magnetic order, of which none was calculated, may be lower.", "r²SCAN can give a metal moments that are too large, or that the real one lacks, and can choose the wrong order.", "r²SCAN's large moments on Mn made several metals' volumes over 5% too large in our tests."], "caution": "The crystal's structure or ground state is in some doubt; see the notes after the results.", "structure": {"cell": {"a": 5.132, "c": 8.211}, "sites": [["Hf", "1a", 0, 0, 0], ["Hf", "1a", 0, 0, 0.367], ["Hf", "1b", "1/3", "2/3", 0.5059], ["Nb", "1b", "1/3", "2/3", 0.865], ["Mn", "1c", "2/3", "1/3", 0.4355], ["Mn", "1c", "2/3", "1/3", 0.9346], ["Mn", "3d", 0.4954, 0.5046, 0.1831], ["Mn", "3d", 0.8373, 0.1627, 0.6867]], "relaxed_in": "r²SCAN", "starting_structure": "a calculated one, made by putting other elements into a structure from the Materials Project or the Crystallography Open Database and relaxing it with the learned potential PET-OMat"}, "values": {"filled_shells": {"Hf 5d": {"electrons_per_atom": 3.2, "centre_eV": -1.98, "lower_mark_eV": -4.3, "upper_mark_eV": -0.5}, "Nb 4d": {"electrons_per_atom": 4.4, "centre_eV": -1.9, "lower_mark_eV": -4.2, "upper_mark_eV": -0.6}, "Mn 3d": {"electrons_per_atom": 5.7, "centre_eV": -2.82, "lower_mark_eV": -4.1, "upper_mark_eV": -0.9}}, "states_at_the_fermi_level_per_eV_per_atom": 0.52, "mean_states_per_eV_per_atom_in_ranges_from_the_fermi_level": {"−1.5 to 0 eV": 1.02, "−0.3 to 0 eV": 0.52, "0 to 0.3 eV": 0.6, "0 to 1.5 eV": 1.1}, "shares_at_the_fermi_level_percent": {"Mn 3d": 46, "Hf 5d": 22, "Nb 4d": 11, "the rest": 21}, "states_at_the_fermi_level_per_eV_per_atom_of_its_element": {"Hf 5d": 0.45, "Nb 4d": 0.7, "Mn 3d": 0.36}}, "ground_state": {"method": "r²SCAN", "program": "our DFT code", "energy_above_hull_meV_per_atom": 0, "magnetic_order": "antiferromagnetic"}, "notes_on_the_results": {"notes": ["Within 1.5 eV of the Fermi level the density of states, per eV and atom and averaged over about 0.1 eV, is highest (1.47) at −1.05 eV. It stays above half of that from −1.53 to −0.33 eV, which reaches beyond those 1.5 eV. Within 1.5 eV of the Fermi level it is lowest (0.50) at −0.15 eV.", "The remaining notes are on the crystal's structure and ground state.", "In its magnetic order, a distortion strains the crystal by up to 1.2% and shifts atoms by up to 0.09 Å, which is averaged out in the structure that is given."]}, "run_times": {"this_property": ["Our DFT code, r²SCAN single point with density of states (24 atoms, 140 k-points, 832-point k-mesh for the density of states, spin-polarised): 7.6 min on 16 vCPUs (AMD EPYC)."]}}